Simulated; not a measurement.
{"material": "amorphous Bi₃₅Al₁₉Te₄₆ oxide", "family": "optical oxide films and glasses", "design": {"base": "Te", "second": "Al", "second_percent": 19, "third": "Bi", "third_percent": 35, "fourth": null, "fourth_percent": 0}, "nominal_atomic_percent": {"Al": 6.96, "Bi": 12.82, "O": 63.37, "Te": 16.85}, "method": "One cell of this glass, which learned potentials quenched from the melt and DFT then relaxed. One cell's values scatter about the glass's. Springs kept the hot anions from pairing. So fast a quench leaves more disorder than a real glass has, and the composition may really crystallise or unmix. VASP then calculated the cells in r²SCAN+rVV10 at one k-point, without spin. A cell counts as relaxed if no force is over 0.15 eV/Å. A learned potential proposes how the ions follow a strain or a field, and directions in which it slides are pinned. That can leave one cell's modulus a fifth too high. The moduli are Voigt's averages, an upper bound. Neighbours are counted within 1.32 times the cation's usual distance to its three nearest anions, and their means are over the cations. The mean bond length averages each kind of bond's median. The formation energy is from the elements' crystals and molecules, whose runs had their own cutoff and k-meshes, with no correction. The electrons' responses are plain r²SCAN's. ε∞ and the Born charges are from our DFT code, by perturbation theory on a 3×3×3 mesh, and the ions' part of κ from its r²SCAN+rVV10 forces at one k-point. For the charges and the ions' part, our DFT code first relaxed each cell's atoms and volume again, in r²SCAN+rVV10. ε∞, the other values and any relaxed structure shown are of the cells as VASP had relaxed them. The spectrum is VASP's, of independent electrons on a 2×2×2 mesh, with the empty bands raised by HSE06's shift. Tauc's line is fitted where α is 30,000 to 200,000 per cm, and no gap is given where it ends well below the cells' lowest transitions. The index is at 633 nm, from our DFT code's ε∞, with that spectrum's dispersion.", "check_against_measurements": {"summary": "Against measurements on dense films and bulk glasses of oxides and oxynitrides, this method's mean error, and its root-mean-square error in a change, were: density 1% low and 5% (45 cases); Young's modulus 18% low and 21% (29 cases); index 1% high and 3% (34 cases); dielectric constant κ 3% low and 37% (76 cases); Tauc gap 13% low and 23% (31 cases, and 1 with no value). Over amorphous materials of all sorts, they were 1% high and 2% for 50 bond lengths, and 1% high and 13% for 53 coordination numbers. No formation energy or thermal conductivity was compared. Those cases had ε∞, the Born charges and the forces from VASP, so the index and κ with our DFT code's haven't been compared with measurements.", "properties": {"density": {"bar": "met", "least_change_taken_as_resolved": "12%"}, "Young's modulus": {"bar": "missed, with an error in a change of 21% (23% among films), against a bar of 11% and 64% for predicting no change", "least_change_taken_as_resolved": "26%"}, "refractive index": {"bar": "missed, with an error in a change of 4.1% among films, against a bar of 3.5% and 19% for predicting no change", "least_change_taken_as_resolved": "7%"}, "dielectric constant κ": {"bar": "missed, with an error in a change of 37% (45% among films), against a bar of 15% and 90% for predicting no change", "least_change_taken_as_resolved": "57%"}, "Tauc gap": {"bar": "missed, with an error in a change of 23%, against a bar of 9% and 39% for predicting no change", "least_change_taken_as_resolved": "26%"}, "mean bond length": {"bar": "missed, with an error in a change of 2.7% among films, against a bar of 2% and 22% for predicting no change", "least_change_taken_as_resolved": "4%"}, "mean coordination number": {"bar": "missed, with an error in a change of 13% (15% among films), against a bar of 10% and 69% for predicting no change", "least_change_taken_as_resolved": "17%"}}}, "atoms_in_the_cell": {"Al": 7, "Bi": 13, "O": 64, "Te": 17}, "density_g_per_cm3": 6.356, "youngs_modulus_gpa": 50.738, "mean_coordination": 4.514, "mean_bond_length_angstrom": 2.073, "formation_energy_ev_per_atom": -1.566, "static_dielectric_constant": 22.781, "refractive_index": 2.176, "tauc_gap_ev": 3.616, "bulk_modulus_gpa": 39.361, "shear_modulus_gpa": 19.74, "electronic_dielectric_constant": 4.471, "hse06_gap_between_levels_at_gamma_ev": 3.833, "failures": [], "structure_from_the_learned_potential": {"cubic_cell_side_angstrom": 11.649, "positions_angstrom": {"Al": [[2.169, 0.064, 0.636], [1.646, 9.254, 10.619], [2.92, 5.812, 1.676], [11.224, 11.583, 10.318], [0.105, 7.544, 1.524], [9.818, 0.138, 4.509], [7.142, 1.797, 5.51]], "Bi": [[3.165, 2.648, 9.689], [0.045, 2.181, 7.921], [4.294, 2.6, 1.409], [4.436, 8.86, 0.831], [1.695, 6.202, 10.376], [8.572, 6.972, 1.675], [5.783, 4.958, 3.878], [10.123, 8.328, 10.263], [8.515, 2.584, 1.611], [3.239, 2.761, 5.525], [3.209, 8.397, 7.579], [9.742, 5.143, 9.707], [10.274, 10.688, 1.454]], "O": [[7.076, 3.831, 9.324], [5.884, 7.743, 3.747], [5.669, 9.029, 10.565], [8.249, 4.065, 0.013], [2.39, 1.342, 8.027], [1.316, 2.043, 4.585], [6.097, 4.274, 1.531], [8.284, 5.642, 6.291], [9.262, 10.239, 3.89], [8.252, 0.115, 1.799], [10.993, 4.41, 6.404], [10.701, 3.757, 1.745], [3.604, 9.195, 2.976], [4.684, 1.178, 9.392], [1.118, 4.166, 8.296], [0.629, 8.686, 2.771], [3.361, 6.935, 0.382], [10.119, 8.383, 1.03], [4.764, 9.776, 5.423], [5.394, 11.166, 1.253], [6.928, 1.707, 0.258], [6.03, 10.905, 8.304], [2.737, 10.08, 0.104], [5.754, 0.831, 5.181], [4.871, 5.563, 5.827], [8.694, 7.076, 8.602], [11.458, 4.331, 10.891], [8.617, 1.277, 4.839], [2.965, 1.441, 11.575], [2.372, 8.082, 9.525], [8.569, 7.681, 3.908], [9.433, 9.556, 7.604], [4.973, 3.407, 11.015], [10.648, 7.322, 6.555], [2.945, 4.14, 1.21], [0.469, 6.45, 4.537], [2.24, 0.526, 2.339], [1.557, 8.792, 5.526], [7.535, 9.069, 1.838], [0.423, 10.093, 9.728], [3.818, 6.278, 3.121], [3.377, 6.099, 8.144], [9.504, 2.787, 8.483], [0.229, 1.708, 10.035], [9.107, 6.601, 11.141], [0.742, 7.964, 11.533], [9.577, 4.624, 3.93], [7.155, 3.504, 4.95], [10.555, 6.397, 2.37], [10.87, 11.494, 5.908], [4.368, 3.386, 3.792], [3.214, 0.32, 4.868], [2.022, 4.524, 5.575], [4.333, 3.536, 7.72], [9.97, 1.869, 0.189], [5.372, 8.096, 7.898], [1.158, 6.034, 1.793], [0.46, 11.576, 0.282], [11.379, 6.628, 9.435], [7.113, 1.975, 7.258], [11.019, 0.671, 3.28], [3.268, 10.357, 8.575], [9.747, 10.813, 11.02], [10.639, 0.139, 8.532]], "Te": [[0.023, 8.316, 4.588], [9.083, 4.036, 5.657], [7.568, 9.26, 3.737], [11.139, 10.333, 7.413], [8.83, 7.557, 6.785], [11.542, 4.926, 3.143], [0.026, 2.752, 0.253], [4.781, 11.19, 4.178], [1.237, 0.276, 3.943], [0.933, 5.412, 6.812], [7.81, 2.099, 8.973], [5.033, 5.274, 7.683], [6.433, 4.613, 11.268], [7.004, 11.454, 0.36], [4.17, 0.201, 7.857], [4.066, 7.899, 4.276], [6.519, 9.201, 8.922]]}}, "structure_relaxed_by_dft": {"cubic_cell_side_angstrom": 11.68, "positions_angstrom": {"Al": [[2.148, 0.064, 0.629], [1.635, 9.283, 10.635], [2.939, 5.858, 1.678], [11.23, 11.619, 10.335], [0.098, 7.59, 1.52], [9.875, 0.112, 4.533], [7.196, 1.808, 5.516]], "Bi": [[3.158, 2.645, 9.725], [0.043, 2.195, 7.959], [4.276, 2.612, 1.424], [4.455, 8.916, 0.803], [1.677, 6.224, 10.432], [8.585, 6.979, 1.668], [5.807, 4.972, 3.896], [10.124, 8.365, 10.271], [8.542, 2.598, 1.648], [3.239, 2.774, 5.542], [3.208, 8.409, 7.588], [9.729, 5.151, 9.782], [10.269, 10.714, 1.437]], "O": [[7.113, 3.796, 9.416], [5.932, 7.74, 3.837], [5.68, 9.127, 10.554], [8.268, 4.11, 0.072], [2.362, 1.339, 8.035], [1.324, 2.046, 4.589], [6.091, 4.245, 1.535], [8.328, 5.657, 6.281], [9.298, 10.271, 3.857], [8.232, 0.119, 1.771], [11.024, 4.422, 6.471], [10.734, 3.756, 1.761], [3.664, 9.197, 2.964], [4.652, 1.132, 9.419], [1.118, 4.189, 8.353], [0.593, 8.728, 2.784], [3.38, 6.97, 0.373], [10.141, 8.414, 1.018], [4.728, 9.829, 5.453], [5.406, 11.21, 1.223], [6.923, 1.758, 0.289], [5.996, 10.92, 8.248], [2.733, 10.116, 0.083], [5.811, 0.813, 5.236], [4.902, 5.506, 5.865], [8.745, 7.056, 8.609], [11.476, 4.328, 10.947], [8.67, 1.253, 4.865], [2.943, 1.45, 11.609], [2.342, 8.101, 9.535], [8.648, 7.709, 3.915], [9.584, 9.521, 7.676], [4.954, 3.417, 11.046], [10.696, 7.288, 6.553], [2.936, 4.178, 1.23], [0.448, 6.475, 4.492], [2.202, 0.533, 2.33], [1.574, 8.765, 5.516], [7.558, 9.074, 1.864], [0.388, 10.105, 9.743], [3.854, 6.319, 3.119], [3.381, 6.113, 8.131], [9.527, 2.803, 8.539], [0.211, 1.71, 10.077], [9.042, 6.661, 11.17], [0.746, 8.006, 11.568], [9.655, 4.673, 3.958], [7.241, 3.502, 4.894], [10.59, 6.392, 2.31], [10.912, 11.448, 5.923], [4.395, 3.389, 3.802], [3.27, 0.383, 4.808], [2.002, 4.539, 5.625], [4.323, 3.548, 7.788], [9.99, 1.871, 0.21], [5.377, 8.115, 7.936], [1.175, 6.089, 1.784], [0.444, 11.574, 0.258], [11.38, 6.636, 9.511], [7.165, 2.094, 7.255], [11.075, 0.639, 3.3], [3.241, 10.386, 8.59], [9.741, 10.849, 11.018], [10.69, 0.14, 8.534]], "Te": [[0.023, 8.336, 4.597], [9.135, 4.057, 5.656], [7.629, 9.264, 3.752], [11.246, 10.363, 7.461], [8.893, 7.544, 6.803], [11.595, 4.972, 3.126], [0.005, 2.755, 0.272], [4.84, 11.234, 4.214], [1.257, 0.281, 3.953], [0.929, 5.414, 6.871], [7.839, 2.092, 8.976], [5.032, 5.274, 7.723], [6.438, 4.58, 11.319], [6.999, 11.542, 0.326], [4.139, 0.193, 7.874], [4.103, 7.921, 4.279], [6.521, 9.25, 8.912]]}}, "run_times": ["melt and quench on the learned potential PET-MAD-S 1.6, 6 runs (101 atoms): 7,364 to 9,084 s each on 4 vCPUs (AMD EPYC).", "r²SCAN response to a field in our DFT code, 8 runs (101 atoms): 31 to 40 s each on one H100.", "r²SCAN+rVV10 relaxation in our DFT code, 4 runs (101 atoms): 95 to 200 s each on 8 vCPUs (AMD EPYC, Intel Xeon).", "r²SCAN+rVV10 force constants in our DFT code, along moves proposed by the learned potential PET-MAD-S 1.6, 4 runs (101 atoms): 185 to 434 s each on 8 vCPUs (AMD EPYC, Intel Xeon)."]}